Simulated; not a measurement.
{"formula": "Ca6RhAu5", "space_group": "Immm", "property": "relaxed structure and formation energy", "method": {"name": "r²SCAN", "program": "dft", "known_error": "On alloys and other crystals with few anions or none in our tests, it missed measured formation enthalpies by 0.05 eV per atom and volumes by 1.5% on average. Its competing phases and elements may have used any of our builds. Put on one zero, their energies agreed within 0.13 meV per atom in nine of ten, but about one magnetic run in fifty ended in another state."}, "notes": ["A learned potential took the relaxation's first steps, and DFT finished it. No distortion of lower symmetry was looked for, except any that an order of spins or orbitals brings, so the crystal may be unstable against one.", "The values with spin–orbit coupling rest on a further run, with no atom moved. All the others leave it out.", "The hull is built from a list of measured and predicted phases of these elements, in the same method. Most of those were relaxed by a learned potential and then loosely by DFT, which in a few left the potential's cell as it was.", "In our tests the cohesive energies of 22 transition metals missed by 0.4 eV per atom on average, and a compound carries its elements' errors in proportion.", "The states at the Fermi level are averaged over about 0.1 eV.", "A label such as Ca1 counts that element's sites, in the structure's order.", "The formation energy is relative to fcc Ca, fcc Rh and fcc Au.", "Our list of phases has no other structure of this formula, so none was compared."], "structure": {"cell": {"a": 5.035, "b": 7.207, "c": 15.08}, "sites": [["Ca", "4g", 0, 0.2405, 0], ["Ca", "8l", 0, 0.2551, 0.337], ["Rh", "2b", 0, 0.5, 0.5], ["Au", "2c", 0.5, 0.5, 0], ["Au", "4i", 0, 0, 0.1663], ["Au", "4j", 0.5, 0, 0.3335]], "relaxed_in": "r²SCAN", "before_relaxation": {"source": "a calculated one from the Alexandria database", "space_group": "Immm", "cell": {"a": 5.085, "b": 7.282, "c": 15.212}, "sites": [["Ca", "4g", 0, 0.2398, 0], ["Ca", "8l", 0, 0.2554, 0.3375], ["Rh", "2b", 0, 0.5, 0.5], ["Au", "2c", 0.5, 0.5, 0], ["Au", "4i", 0, 0, 0.1675], ["Au", "4j", 0.5, 0, 0.3329]]}}, "values": {"formation_energy_eV_per_atom": -0.735, "energy_above_hull_meV_per_atom": 45, "cohesive_energy_eV_per_atom": 3.66, "band_gap_eV": 0.0, "states_at_fermi_level_per_eV_per_atom": 0.58, "unenhanced_sommerfeld_coefficient_mJ_per_K2_per_mol_of_atoms": 1.36, "density_g_per_cm3": 8.06, "volume_Å3_per_atom": 22.8, "magnetic_order": "none", "formation_energy_with_spin_orbit_eV_per_atom": -0.735, "band_gap_with_spin_orbit_eV": 0.0, "states_at_fermi_level_with_spin_orbit_per_eV_per_atom": 0.6, "dimensions_of_bonding": 3, "is_polar": false, "nearest_neighbours_Å": {"Ca–Rh": 3.03, "Ca–Au": 3.05}, "neighbours": {"Ca1": "6 Au (2 at 3.05, 2 at 3.13 and 2 at 3.14 Å), 2 Rh at 3.06 Å and 5 Ca (1 at 3.47 and 4 at 3.52 Å)", "Ca2": "1 Rh at 3.03 Å, 7 Au (3 at 3.07, 3 at 3.12 and 1 at 3.16 Å) and 6 Ca at 3.52 to 3.68 Å", "Rh": "8 Ca (4 at 3.03 and 4 at 3.06 Å) and 6 Au (4 at 3.55 and 2 at 3.60 Å)", "Au1": "8 Ca (4 at 3.07 and 4 at 3.14 Å), 4 Au at 3.56 Å and 2 Rh at 3.60 Å", "Au2": "8 Ca (2 at 3.05, 4 at 3.07 and 2 at 3.16 Å), 2 Rh at 3.55 Å and 4 Au (2 at 3.56 and 2 at 3.60 Å)", "Au3": "8 Ca (6 at 3.12 and 2 at 3.13 Å) and 6 Au (4 at 3.56 and 2 at 3.60 Å)"}, "lowest_mixture_of_other_formulas": [{"formula": "CaAu", "space_group": "P2_1/m", "share_of_atoms": 0.5, "formation_energy_eV_per_atom": -0.853, "structure_is_by_analogy": true}, {"formula": "Ca5Au4", "space_group": "P2_1/c", "share_of_atoms": 0.375, "formation_energy_eV_per_atom": -0.795, "structure_is_from": "the Materials Project"}, {"formula": "CaRh2", "space_group": "P6_3/mmc", "share_of_atoms": 0.125, "formation_energy_eV_per_atom": -0.448, "structure_is_by_analogy": true}], "energy_above_that_mixture_meV_per_atom": 45}, "notes_on_the_results": {"notes": ["No lower state came from starting with parallel spins."]}, "run_times": {"relaxation_and_ground_state": ["The learned potential PET-MAD, first guess at the structure, which DFT may not use (12 atoms): 13 s on 4 vCPUs (AMD EPYC).", "r²SCAN single point, 4 runs (12 atoms): from 12 s (135 k-points, light settings) to 23 s (135 k-points, spin-polarised, light settings) on 4 vCPUs (AMD EPYC), summing to 75 s.", "r²SCAN single point (12 atoms, 320 k-points): 12 s on 16 vCPUs (AMD EPYC).", "r²SCAN relaxation, 2 runs (12 atoms, 4 steps): 10 s (144 k-points) and 19 s (320 k-points) on 16 vCPUs (AMD EPYC).", "r²SCAN single point with band energies (12 atoms, 160 k-points, bands at 162 k-points): 26 s on 16 vCPUs (AMD EPYC).", "r²SCAN single point with density of states (12 atoms, 72 k-points, 576-point k-mesh for the density of states): 15 s on 16 vCPUs (AMD EPYC).", "r²SCAN+SOC single point with density of states (12 atoms, 72 k-points, 576-point k-mesh for the density of states): 45 s on 16 vCPUs (AMD EPYC).", "Together these used 40 vCPU-minutes."]}}